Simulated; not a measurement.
{"formula": "CsBa2SnS4Cl", "space_group": "I4/mcm", "property": "effective masses", "method": {"name": "r²SCAN+rVV10 without spin–orbit coupling or phonons, as the bare bands' conductivity masses, averaged over each edge's carriers at 300 K", "program": "The DFT code and BoltzTraP2 26.3.1", "known_error": "In our tests against HSE06 with spin–orbit coupling, r²SCAN's mean masses were 8% off for the electrons of 12 semiconductors and 13% off for the holes of nine, which were mostly too light."}, "notes": ["A carrier's mass is the harmonic mean over directions.", "The distance to the next band is the least at one k-point, among the states within 0.1 eV of the edge.", "Coordinates of k are in the reciprocal axes of the conventional cell.", "The remaining notes are on the crystal's structure and ground state.", "The gap in r²SCAN+rVV10 is typically 20 to 30% too narrow, by our tests."], "values": {"electron_mass_mₑ": 0.7, "electron_masses_by_direction_mₑ": {"in the ab plane": 0.84, "along c": 0.52}, "electron_density_of_states_mass_mₑ": 0.68, "effective_density_of_conduction_states_at_300_K_per_cm3": 1.4e+19, "conduction_bottom_at": "zone-boundary point k = (0, 0, 1)", "distance_to_the_next_conduction_band_eV": 0.42, "hole_mass_mₑ": 1.6, "hole_masses_by_direction_mₑ": {"in the ab plane": 2.6, "along c": 0.94}, "hole_density_of_states_mass_mₑ": 3.4, "effective_density_of_valence_states_at_300_K_per_cm3": 1.6e+20, "valence_top_at": "zone-boundary point k = (0.5, 0.5, 0)", "distance_to_the_next_valence_band_eV": 0.0}, "structure": {"cell": {"a": 8.719, "c": 14.182}, "sites": [["Cs", "4a", 0, 0, 0.25], ["Ba", "8h", 0.1607, 0.6607, 0], ["Sn", "4b", 0, 0.5, 0.25], ["S", "16l", 0.1448, 0.6448, 0.3616], ["Cl", "4c", 0, 0, 0]], "relaxed_in": "r²SCAN+rVV10", "starting_structure": "a calculated one from the Open Quantum Materials Database"}, "ground_state": {"method": "r²SCAN+rVV10", "program": "dft", "energy_above_hull_meV_per_atom": 0, "magnetic_order": "none"}, "run_times": {"this_property": ["r²SCAN+rVV10 single point with band energies, 6 runs (18 atoms, 16 k-points): from 10 s (bands at 24 k-points) to 53 s (bands at 247 k-points) on 16 vCPUs (AMD EPYC), summing to 2.9 min.", "BoltzTraP2, band interpolation and Boltzmann transport (18 atoms, 8 bands, 373 irreducible k-points): 9 s on 4 vCPUs (AMD EPYC).", "Together these used 47 vCPU-minutes."]}}